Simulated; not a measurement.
{"formula": "Hf2Ir3Si", "space_group": "R-3m", "property": "electric field gradients and quadrupole couplings", "method": {"name": "r²SCAN", "program": "dft", "known_error": "These runs use's own PAW data, which differ from the ground state's."}, "notes": ["The gradients are for atoms at rest. Vzz is the tensor's principal value of largest size. A coupling is the size of eQVzz/h, for the isotope's tabulated quadrupole moment Q (Stone, IAEA, INDC(NDS)-0833, 2021).", "Spin–orbit coupling is left out, which can move the gradients at and beside Hf and Ir. In our tests it moved some heavy elements' by next to nothing, and Bi's in Bi₂Se₃ by over half."], "caution": "Some of these results are doubtful; see the notes after them.", "structure": {"cell": {"a": 5.331, "c": 11.657}, "sites": [["Hf", "6c", 0, 0, 0.3725], ["Ir", "9d", 0.5, 0, 0.5], ["Si", "3a", 0, 0, 0]], "relaxed_in": "r²SCAN", "starting_structure": "a calculated one from the Alexandria database"}, "values": {"sites": {"Hf": {"Vzz_1e21_V_per_m2": 1.15, "asymmetry": 0.0, "isotope": "177Hf", "quadrupole_coupling_size_MHz": 93.5, "highest_NQR_line_MHz": 20.0}, "Ir": {"Vzz_1e21_V_per_m2": -15.1, "asymmetry": 0.52, "Vzz_axis": "at 59° to its shortest bond (to Si)", "isotope": "191Ir", "quadrupole_coupling_size_MHz": 297, "highest_NQR_line_MHz": 155}, "Si": {"Vzz_1e21_V_per_m2": -2.38, "asymmetry": 0.0}}}, "ground_state": {"method": "r²SCAN", "program": "dft", "energy_above_hull_meV_per_atom": 65, "magnetic_order": "none"}, "notes_on_the_results": {"notes": ["By Löwdin's projections in the DFT code, Ir's d orbitals hold 7.99 electrons, and dxy + dx²−y² − (dxz + dyz)/2 − dz² is +0.13, with z along the axis of Vzz. These counts move charge from anions to cations, so they compare only between sites with like neighbours, and to about 0.03 electron. A positive imbalance makes Vzz more positive, but uneven p orbitals, which aren't counted, often outweigh it.", "The gradient at Ir is less sure than the known error says.", "At Hf and Si, a coarser mesh of k-points may change the gradient by up to a quarter, or by 0.04 × 10²¹ V/m² where it is small."]}, "run_times": {"this_property": ["r²SCAN single point with electric field gradients (6 atoms, 17×17×17 k-mesh): 2.1 min on 4 vCPUs (Intel Xeon).", "r²SCAN single point with electric field gradients on a coarser k-mesh as a check (6 atoms, 13×13×13 k-mesh): 19 s on 4 vCPUs (Intel Xeon).", "r²SCAN single point (6 atoms, 10×10×10 k-mesh): 21 s on 4 vCPUs (AMD EPYC).", "Together these used 11 vCPU-minutes."]}}